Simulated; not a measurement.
{"material": "amorphous Ti₀.₈La₀.₂O₁.₉ on 4H-SiC", "family": "amorphous insulators on GaN and silicon carbide", "design": {"channel": "4H-SiC", "host": "Ti", "guest": "La", "share": 0.2, "nitrogen": 0}, "what": "one cell of amorphous Ti₀.₈La₀.₂O₁.₉", "formula": "La8Ti32O76", "method": "Quenched from the melt with the learned potential PET-MAD, which also gave the vibrations, and relaxed with its cell in r²SCAN (our DFT code). The gap with vibrations is from one snapshot, so its difference from the gap at rest is noisy. A gap is at Γ. It passes over one filled level for every 20 anions, and up to as many empty ones that are spread over fewer than ten atoms. The number of empty levels that are passed over is 0 in r²SCAN, 0 in HSE06, and in dielectric-dependent PBE0 0 at rest and 1 in the snapshot. So those four gaps may not all end on the same level. With no empty level passed over in each, and the same filled ones, the gaps would be 3.45, 4.67, 5.03 and 4.82 eV. Our DFT code is version 0.2.0, and VASP is version 6.6.1, in our patched build r10. PET-MAD gives forces in two ways, as the gradient of its energy and by a quicker direct prediction, which needn't agree with it. This cell was quenched with the gradient, and the glasses in the method's own check against measurements with the direct forces. The optical permittivity is from r²SCAN in VASP.", "check_against_measurements": {"summary": "Barriers for holes were compared with 18 photoemission values from three groups, mostly of simple oxides on GaN. A change of insulator within one group's values was 0.63 eV off, against 1.03 eV for predicting no change, but among the metal oxides alone it was hardly better than predicting no change. Barriers for electrons failed the same check (1.6 eV off, no better than no change), and oxynitrides, the interface's own dipole and the other properties are unchecked.", "properties": {"barrier for holes": {"bar": "missed, with an error in a change of 0.63 eV, where 0.5 was allowed and predicting no change gives 1.03", "least_change_taken_as_resolved": "0.65 eV"}}, "failed": {"barrier for electrons": "an error in a change of 1.63 eV, against a bar of 0.50 and 1.60 for predicting no change"}}, "known_limit": "Against 12 measured cases on GaN and SiC, ten of this method's conduction edges were within about 0.8 eV, as often high as low. MgO's was about 3 eV too low, and that of an oxide of Al and Ti 1.5 eV too high. So a change in the barrier for electrons between insulators was no better than predicting none.", "caveats": ["By our own rule, a cell is partly crystallised if its cations' strongest Bragg peak is over half a perfect crystal's. Glassy ones have 0.15 to 0.4 of it, and some lie between.", "The hybrid's gaps of these glasses can miss those of real films by about 2 eV either way. Silica's is 9.9 eV against a measured 8.9 (Afanas'ev and Stesmans, 2000), and MgO's barriers on GaN are 2.3 eV for holes and 0.1 for electrons, against a measured 1.2 and 2.8 (Supardan and colleagues, 2019)."], "quench_ps": 14.1, "partly_crystallised": false, "density_g_cm3": 4.171, "optical_permittivity_zz": 4.784, "gap_ev": {"r2scan": 3.452, "hse06": 4.667, "dielectric_dependent_pbe0": 5.033, "dielectric_dependent_pbe0_with_vibrations": 4.943}, "cations": {"La": {"anions_around": 8.5, "median_bond_angstrom": 2.532}, "Ti": {"anions_around": 5.375, "median_bond_angstrom": 1.925}}, "largest_force_left_ev_angstrom": 0.049, "structure_from_learned_potential": {"lattice_angstrom": [[11.626, 0.0, 0.0], [0.0, 11.626, 0.0], [0.0, 0.0, 11.626]], "sites_fractional": [["La", 0.6776, 0.5908, 0.6197], ["O", 0.2354, 0.778, 0.0624], ["O", 0.4705, 0.8092, 0.0332], ["O", 0.6789, 0.0618, 0.7445], ["O", 0.8524, 0.829, 0.8147], ["O", 0.457, 0.1372, 0.6658], ["Ti", 0.9013, 0.8058, 0.6293], ["La", 0.8259, 0.6401, 0.9309], ["O", 0.0418, 0.864, 0.6812], ["Ti", 0.1083, 0.6714, 0.9955], ["O", 0.6636, 0.7045, 0.8102], ["O", 0.711, 0.2665, 0.8459], ["Ti", 0.33, 0.3155, 0.9107], ["Ti", 0.8889, 0.8561, 0.1614], ["O", 0.4654, 0.2894, 0.8169], ["O", 0.1967, 0.265, 0.3172], ["O", 0.8071, 0.9564, 0.269], ["Ti", 0.4014, 0.5569, 0.7827], ["O", 0.1243, 0.7126, 0.8517], ["O", 0.548, 0.8989, 0.7156], ["Ti", 0.0498, 0.8172, 0.383], ["La", 0.3291, 0.3523, 0.1876], ["O", 0.6797, 0.3259, 0.343], ["O", 0.5585, 0.7306, 0.5417], ["La", 0.5752, 0.145, 0.9373], ["Ti", 0.2513, 0.6829, 0.1964], ["O", 0.0083, 0.5416, 0.973], ["O", 0.1356, 0.0838, 0.6959], ["O", 0.9124, 0.0383, 0.6837], ["O", 0.4248, 0.9982, 0.881], ["O", 0.1529, 0.9036, 0.4848], ["O", 0.3288, 0.3344, 0.6083], ["O", 0.983, 0.7611, 0.0354], ["O", 0.3533, 0.9367, 0.3214], ["Ti", 0.452, 0.8103, 0.6257], ["Ti", 0.6105, 0.8697, 0.0679], ["O", 0.3863, 0.3555, 0.3908], ["O", 0.9554, 0.2494, 0.7717], ["O", 0.4136, 0.1728, 0.2491], ["Ti", 0.9273, 0.0538, 0.3219], ["Ti", 0.0602, 0.4108, 0.0506], ["O", 0.6994, 0.2716, 0.0798], ["Ti", 0.7204, 0.2267, 0.482], ["O", 0.0651, 0.1205, 0.9414], ["O", 0.9544, 0.5149, 0.4034], ["O", 0.3664, 0.4778, 0.9114], ["Ti", 0.1748, 0.4209, 0.6425], ["La", 0.1927, 0.7293, 0.646], ["O", 0.1549, 0.7301, 0.3089], ["O", 0.2717, 0.167, 0.8477], ["La", 0.6903, 0.8718, 0.4242], ["Ti", 0.8195, 0.1363, 0.7589], ["Ti", 0.9416, 0.1353, 0.0354], ["Ti", 0.3175, 0.9522, 0.4716], ["O", 0.8152, 0.4605, 0.8228], ["Ti", 0.5379, 0.396, 0.3904], ["O", 0.9208, 0.7394, 0.2771], ["O", 0.3503, 0.7603, 0.4942], ["Ti", 0.4698, 0.3142, 0.6632], ["Ti", 0.8722, 0.3758, 0.7036], ["Ti", 0.4667, 0.6855, 0.3947], ["O", 0.7659, 0.671, 0.4457], ["Ti", 0.0363, 0.0108, 0.5713], ["O", 0.959, 0.1527, 0.2047], ["O", 0.509, 0.4791, 0.6974], ["O", 0.9319, 0.3087, 0.0113], ["O", 0.1359, 0.3174, 0.5233], ["O", 0.8394, 0.1784, 0.3959], ["O", 0.7242, 0.4788, 0.0304], ["O", 0.8845, 0.652, 0.6725], ["O", 0.0243, 0.9305, 0.2739], ["O", 0.8249, 0.4574, 0.5736], ["O", 0.9325, 0.9746, 0.0659], ["O", 0.1876, 0.5691, 0.1123], ["O", 0.6581, 0.0852, 0.5013], ["O", 0.1313, 0.5526, 0.552], ["Ti", 0.339, 0.8938, 0.9896], ["O", 0.3724, 0.6266, 0.2755], ["O", 0.9213, 0.9149, 0.4876], ["Ti", 0.7805, 0.3498, 0.9571], ["Ti", 0.6776, 0.3984, 0.1805], ["O", 0.6541, 0.9273, 0.9326], ["O", 0.7709, 0.5137, 0.2407], ["O", 0.2717, 0.5369, 0.7057], ["O", 0.4867, 0.9451, 0.5128], ["O", 0.7449, 0.844, 0.6239], ["O", 0.4144, 0.2611, 0.0254], ["O", 0.2958, 0.105, 0.4834], ["O", 0.011, 0.4486, 0.6783], ["O", 0.5557, 0.7751, 0.3137], ["O", 0.042, 0.4126, 0.1967], ["O", 0.3984, 0.7145, 0.7438], ["O", 0.033, 0.1043, 0.4489], ["O", 0.1718, 0.3434, 0.7857], ["Ti", 0.8486, 0.6081, 0.3337], ["Ti", 0.31, 0.0253, 0.7796], ["O", 0.7525, 0.7912, 0.1016], ["O", 0.576, 0.3154, 0.5353], ["O", 0.3171, 0.9199, 0.6501], ["O", 0.5305, 0.4229, 0.2181], ["Ti", 0.4189, 0.0316, 0.2123], ["O", 0.7901, 0.2454, 0.6273], ["Ti", 0.1113, 0.1978, 0.8026], ["Ti", 0.9693, 0.5599, 0.5591], ["Ti", 0.564, 0.0389, 0.6267], ["La", 0.0208, 0.9162, 0.8798], ["O", 0.1982, 0.3395, 0.0209], ["O", 0.2277, 0.9233, 0.869], ["O", 0.0024, 0.7199, 0.5127], ["O", 0.5448, 0.5423, 0.4347], ["La", 0.0052, 0.3139, 0.3594], ["O", 0.3205, 0.0048, 0.0903], ["O", 0.566, 0.0006, 0.1425], ["Ti", 0.6938, 0.8535, 0.7867], ["Ti", 0.2702, 0.2572, 0.4528], ["O", 0.8384, 0.1048, 0.9195]]}, "structure_after_r2scan": {"lattice_angstrom": [[11.793, 0.055, 0.162], [0.055, 11.749, 0.013], [0.162, 0.013, 11.09]], "sites_fractional": [["La", 0.665, 0.5959, 0.6261], ["O", 0.215, 0.822, 0.0749], ["O", 0.4452, 0.8202, 0.0675], ["O", 0.6673, 0.073, 0.7512], ["O", 0.8495, 0.8258, 0.8247], ["O", 0.4447, 0.127, 0.6652], ["Ti", 0.9005, 0.7947, 0.6383], ["La", 0.842, 0.631, 0.9273], ["O", 0.0392, 0.855, 0.6839], ["Ti", 0.1175, 0.6856, 0.0111], ["O", 0.6668, 0.6974, 0.8259], ["O", 0.7293, 0.2986, 0.8], ["Ti", 0.3431, 0.3056, 0.9247], ["Ti", 0.8821, 0.8581, 0.1557], ["O", 0.4822, 0.2684, 0.8363], ["O", 0.2122, 0.2465, 0.2766], ["O", 0.8071, 0.962, 0.2718], ["Ti", 0.397, 0.5473, 0.7858], ["O", 0.1419, 0.7205, 0.86], ["O", 0.5532, 0.8966, 0.716], ["Ti", 0.0391, 0.8142, 0.3786], ["La", 0.3127, 0.4275, 0.1763], ["O", 0.6738, 0.3342, 0.3287], ["O", 0.5605, 0.739, 0.534], ["La", 0.5873, 0.1321, 0.9564], ["Ti", 0.2735, 0.7325, 0.2057], ["O", 0.0268, 0.5531, 0.9966], ["O", 0.1269, 0.0765, 0.6959], ["O", 0.905, 0.0259, 0.692], ["O", 0.4249, 0.0087, 0.8867], ["O", 0.1459, 0.8959, 0.4859], ["O", 0.3399, 0.3366, 0.6426], ["O", 0.9819, 0.7708, 0.038], ["O", 0.3412, 0.9027, 0.3107], ["Ti", 0.4502, 0.8105, 0.6313], ["Ti", 0.5955, 0.856, 0.0998], ["O", 0.3819, 0.3661, 0.3739], ["O", 0.9506, 0.2332, 0.7616], ["O", 0.4266, 0.1463, 0.3167], ["Ti", 0.9293, 0.0516, 0.3242], ["Ti", 0.0573, 0.4072, 0.0512], ["O", 0.6874, 0.2773, 0.0725], ["Ti", 0.7148, 0.2212, 0.4626], ["O", 0.054, 0.1221, 0.942], ["O", 0.9441, 0.5082, 0.3946], ["O", 0.3738, 0.4679, 0.9247], ["Ti", 0.1812, 0.41, 0.6279], ["La", 0.1914, 0.718, 0.642], ["O", 0.1596, 0.7326, 0.3146], ["O", 0.2656, 0.1782, 0.8411], ["La", 0.6947, 0.8688, 0.4219], ["Ti", 0.8111, 0.1363, 0.7506], ["Ti", 0.9316, 0.1396, 0.041], ["Ti", 0.3057, 0.9405, 0.4751], ["O", 0.8741, 0.4478, 0.8338], ["Ti", 0.5319, 0.4004, 0.3833], ["O", 0.9198, 0.7404, 0.2759], ["O", 0.3546, 0.7535, 0.4974], ["Ti", 0.4781, 0.3087, 0.6735], ["Ti", 0.8637, 0.3626, 0.6933], ["Ti", 0.4762, 0.6894, 0.3892], ["O", 0.7597, 0.6639, 0.4413], ["Ti", 0.034, 0.0032, 0.5765], ["O", 0.9766, 0.1478, 0.2014], ["O", 0.5133, 0.4714, 0.7067], ["O", 0.9291, 0.3116, 0.0303], ["O", 0.1823, 0.3115, 0.4967], ["O", 0.8372, 0.185, 0.3715], ["O", 0.7223, 0.4749, 0.0055], ["O", 0.8911, 0.6423, 0.6891], ["O", 0.0197, 0.927, 0.262], ["O", 0.8056, 0.4658, 0.5865], ["O", 0.9065, 0.9821, 0.0509], ["O", 0.2273, 0.6118, 0.1111], ["O", 0.6593, 0.078, 0.493], ["O", 0.1196, 0.5491, 0.5633], ["Ti", 0.3313, 0.9195, 0.0036], ["O", 0.3786, 0.6357, 0.2752], ["O", 0.9221, 0.9108, 0.4851], ["Ti", 0.7877, 0.3438, 0.9427], ["Ti", 0.6723, 0.4086, 0.166], ["O", 0.6387, 0.9133, 0.9509], ["O", 0.7739, 0.5224, 0.2167], ["O", 0.2716, 0.5328, 0.7035], ["O", 0.4812, 0.9456, 0.5077], ["O", 0.7467, 0.8293, 0.6291], ["O", 0.4028, 0.2685, 0.0585], ["O", 0.2744, 0.0855, 0.4803], ["O", 0.9997, 0.3939, 0.6009], ["O", 0.5645, 0.7786, 0.291], ["O", 0.0828, 0.424, 0.2044], ["O", 0.4114, 0.7033, 0.7487], ["O", 0.0254, 0.1045, 0.4525], ["O", 0.1395, 0.3475, 0.7701], ["Ti", 0.8455, 0.6069, 0.3228], ["Ti", 0.3169, 0.0398, 0.7777], ["O", 0.7479, 0.7899, 0.1139], ["O", 0.569, 0.3062, 0.5263], ["O", 0.3152, 0.9121, 0.6545], ["O", 0.5284, 0.4422, 0.208], ["Ti", 0.4206, 0.0212, 0.2351], ["O", 0.7962, 0.2325, 0.6019], ["Ti", 0.1017, 0.1989, 0.7978], ["Ti", 0.9597, 0.549, 0.5556], ["Ti", 0.5583, 0.0361, 0.6222], ["La", 0.0286, 0.9181, 0.8833], ["O", 0.1953, 0.3538, 0.0066], ["O", 0.2297, 0.9454, 0.8767], ["O", 0.9916, 0.7114, 0.5085], ["O", 0.5391, 0.5449, 0.4369], ["La", 0.0247, 0.3084, 0.3695], ["O", 0.3295, 0.0361, 0.1062], ["O", 0.5683, 0.9967, 0.1646], ["Ti", 0.6927, 0.8437, 0.8016], ["Ti", 0.2963, 0.2289, 0.3987], ["O", 0.8088, 0.1444, 0.9287]]}, "run_times": ["r²SCAN and HSE06 on the channel's crystal in our DFT code (8 atoms): 8 s on 16 vCPUs (Intel Xeon).", "melt and quench of the insulator on the channel with PET-MAD, 10 runs (267 atoms): 861 to 1,700 s each on 16 vCPUs (AMD EPYC, Intel Xeon).", "r²SCAN relaxation of the stack in our DFT code, 10 runs (363 atoms): 180 to 824 s each on 16 vCPUs (AMD EPYC, Intel Xeon).", "melt, quench and vibrations of the glass with PET-MAD, on its energy's gradient, 6 runs (116 atoms): 4,289 to 5,906 s each on 4 vCPUs (AMD EPYC).", "r²SCAN relaxation of the glass in our DFT code, 6 runs (116 atoms): 348 to 1,208 s each on 16 vCPUs (AMD EPYC, Intel Xeon).", "levels of the glass in our DFT code, once with HSE06 and twice with dielectric-dependent PBE0, 6 runs (116 atoms): 371 to 544 s each on 16 vCPUs (AMD EPYC)."]}